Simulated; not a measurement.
{"formula": "BaAl2S4", "space_group": "Cccm", "property": "dielectric response", "method": {"name": "r²SCAN perturbation theory for the field, and r²SCAN+rVV10 finite displacements for the vibrations, at 0 K", "program": "dft", "known_error": "In our tests against measurements, in r²SCAN, electronic permittivities of main-group and closed-shell compounds were typically 4% too high (65 crystals), and static ones under 20 were 4% off (85, mostly measured at room temperature)."}, "notes": ["The indices and the reflectance, at normal incidence, hold well below the gap and above the vibrations, and the polarisability is by Clausius and Mossotti's relation. A single permittivity is a mean over directions, and the single index and the reflectance follow from the mean electronic permittivity. The principal indices are listed lowest first, and the birefringence is their spread.", "Tensors have x along a and y in the plane of a and b, and a Born tensor is that of the atom at its site's listed position, with a row for each direction of the field. An element's sites are numbered in the structure's order.", "The listed frequencies are harmonic, at Γ and transverse, with each degenerate set given once. Stability away from Γ wasn't calculated.", "The remaining notes are on the crystal's structure and ground state.", "The gap in r²SCAN+rVV10 is typically 20 to 30% too narrow, by our tests."], "values": {"static_permittivity": 7.4, "electronic_permittivity": 4.12, "ionic_permittivity": 3.28, "refractive_index": 2.03, "principal_refractive_indices": [2.006, 2.008, 2.075], "birefringence": 0.069, "reflectance_below_the_gap": 0.116, "electronic_polarisability_Å3_per_formula_unit": 21.5, "static_permittivity_tensor": [[8.13, 0, 0], [0, 7.15, 0], [0, 0, 6.93]], "electronic_permittivity_tensor": [[4.3, 0, 0], [0, 4.02, 0], [0, 0, 4.03]], "born_charges_e": [{"site": "Ba", "mean": 2.65, "tensor": [[1.97, 0, 0], [0, 2.96, 0], [0, 0, 3.01]]}, {"site": "Al", "mean": 2.33, "tensor": [[3.22, -0.25, 0], [-0.02, 1.91, 0], [0, 0, 1.88]]}, {"site": "S1", "mean": -1.82, "tensor": [[-2.1, -0.27, 0], [-0.3, -1.42, 0], [0, 0, -1.95]]}, {"site": "S2", "mean": -1.83, "tensor": [[-2.1, 0.24, 0], [0.2, -1.96, 0], [0, 0, -1.44]]}], "infrared_active_frequencies_cm-1": [73, 79, 85, 117, 120, 209, 210, 212, 313, 319, 399, 401, 454, 462, 462], "permittivity_that_each_adds": [0.34, 0.03, 0.2, 0.62, 0.57, 0.02, 0.13, 0.16, 0.0, 0.0, 0.59, 0.07, 0.24, 0.13, 0.19], "other_optical_frequencies_cm-1": [37, 70, 105, 116, 131, 138, 158, 167, 178, 181, 192, 199, 209, 290, 291, 358, 359, 366, 373, 380, 381, 497, 518, 522], "highest_polar_longitudinal_frequency_cm-1": 515}, "structure": {"cell": {"a": 5.913, "b": 10.923, "c": 10.963}, "sites": [["Ba", "4a", 0, 0, 0.25], ["Al", "8l", 0.0007, 0.2582, 0], ["S", "8k", 0.25, 0.25, 0.1562], ["S", "8l", 0.238, 0.9061, 0]], "relaxed_in": "r²SCAN+rVV10", "starting_structure": "a calculated one from the Alexandria database"}, "ground_state": {"method": "r²SCAN+rVV10", "program": "dft", "energy_above_hull_meV_per_atom": 0, "magnetic_order": "none"}, "notes_on_the_results": {"notes": ["Of the 3.28 that the ions add to the mean permittivity, 0.62 comes from the vibration at 117 cm⁻¹ (kinetic energy 54% Ba, 30% S and 15% Al), 0.59 from that at 399 cm⁻¹ (67% Al and 33% S) and 0.57 from that at 120 cm⁻¹ (54% Ba, 30% S and 16% Al). The lowest vibration that adds 0.1 or more is at 73 cm⁻¹ (45% S, 40% Ba and 15% Al), and adds 0.34. The polar vibrations' mean frequency, weighted by what each adds and taken over inverse squares, is 130 cm⁻¹.", "The lowest optical vibration's kinetic energy is 89% Ba and 11% S, and the highest one's 75% Al and 25% S.", "The structure's symmetry forbids piezoelectricity."]}, "run_times": {"this_property": ["r²SCAN+rVV10 finite-difference Γ-point phonons with their ground state (14 atoms, 32 k-points): 35 s on 16 vCPUs (AMD EPYC).", "r²SCAN DFPT permittivity and Born charges with their ground state (14 atoms, 32 k-points, further k-points of its own for the field's response): 9 s on 16 vCPUs (AMD EPYC).", "Together these used 12 vCPU-minutes."]}}